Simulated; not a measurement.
{"formula": "Mg2Co2P", "space_group": "P4/mbm", "property": "plasma frequency and Fermi velocity", "method": {"name": "r²SCAN", "program": "The DFT code and BoltzTraP2 26.3.1", "known_error": "In our tests on 28 metals, its plasma frequencies missed the measured ones by 13% in the median and were mostly too high, most of all in the magnets Fe and FeSn, at 1.7 and 2.6 times the measured."}, "notes": ["BoltzTraP2 interpolated the bands from 196 irreducible k-points. The sums over the Fermi surface are at 300 K, without spin–orbit coupling. The plasma frequency is Drude's, unscreened. All electrons are taken to have one mean free path λ, which isn't calculated. Correlations that make electrons heavier are left out.", "These are the figures of the magnetic order that is given, and can change much with that order.", "The remaining notes are on the crystal's structure and ground state.", "r²SCAN puts the magnetic metals Cr, Fe and Co too low in energy beside many of their compounds, so one that has been made can seem unstable, most of all where that element is among its competing phases.", "r²SCAN can give a metal moments that are too large, or that the real one lacks, and can choose the wrong order."], "structure": {"cell": {"a": 5.761, "c": 4.198}, "sites": [["Mg", "4g", 0.1688, 0.6688, 0], ["Co", "4h", 0.3559, 0.8559, 0.5], ["P", "2b", 0, 0, 0.5]], "relaxed_in": "r²SCAN", "starting_structure": "a calculated one from the Alexandria database"}, "values": {"plasma_frequency_eV": 2.16, "rms_fermi_velocity_1e5_m_per_s": 3.29, "resistivity_times_mean_free_path_1e-16_ohm_m2": 37.7, "lowest_plasma_frequency_eV": 2.02, "highest_plasma_frequency_eV": 2.23, "resistivity_times_mean_free_path_along_best_axis_1e-16_ohm_m2": 33.8, "resistivity_times_mean_free_path_along_worst_axis_1e-16_ohm_m2": 48.6}, "ground_state": {"method": "r²SCAN", "program": "dft", "energy_above_hull_meV_per_atom": 208, "magnetic_order": "antiferromagnetic"}, "notes_on_the_results": {"notes": ["The plasma frequency is 2.23 eV in the ab plane and 2.02 along c, with a root mean square of 2.16. On their own k-mesh, these sums have 0.23 states per eV and atom at the Fermi level.", "The resistivity times λ is 33.8 × 10⁻¹⁶ Ω m² in the ab plane and 48.6 along c, with a harmonic mean of 37.7."]}, "run_times": {"this_property": ["r²SCAN single point with band energies, 5 runs (20 atoms, 288 k-points, spin-polarised): from 16 s (bands at 39 k-points) to 66 s (bands at 196 k-points) on 16 vCPUs, summing to 3.5 min.", "BoltzTraP2, band interpolation and Boltzmann transport, 3 runs (20 atoms, 16 bands): from 5 s (39 irreducible k-points) to 6 s (196 irreducible k-points) on 4 vCPUs (Intel Xeon), summing to 17 s.", "Together these used 57 vCPU-minutes."]}}